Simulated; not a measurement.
{"formula": "Ba6Fe25S27", "space_group": "P-4m2", "property": "Bader charges", "method": {"name": "r²SCAN, with Bader's analysis of the density", "program": "our DFT code", "known_error": "In our tests on over 100 crystals, our DFT code's and VASP's mean charges of an element differed by 0.01 e in the median, and by about 0.3 e at most, in perchlorates, where our DFT code's match a calculation with all the electrons."}, "notes": ["Sites are numbered by element in the order of the structure's list, and are given only where an element's atoms differ by 0.05 e or more.", "A Bader charge is not an oxidation state: in a salt it's usually smaller, and in an alloy it also counts how the atoms share the space.", "Our own script averages the atoms' charges, and gives any maximum of the density on a bond between two like atoms of a non-metal or metalloid to those atoms.", "The remaining notes are on the crystal's structure and ground state.", "r²SCAN's large moments can open a gap in a chalcogenide or pnictide of Fe, Co or Ni that is really a metal, as FeSe is, though a real gap may also be over twice as wide.", "r²SCAN can choose the wrong magnetic order, or give one to a crystal that really has none.", "r²SCAN puts the magnetic metals Cr, Fe and Co too low in energy beside many of their compounds, so this crystal's energy above the hull may be too high."], "caution": "The crystal's structure or ground state is in some doubt; see the notes after the results.", "structure": {"cell": {"a": 10.348, "c": 10.442}, "sites": [["Ba", "2e", 0, 0, 0.2006], ["Ba", "4j", 0.3038, 0, 0.4999], ["Fe", "1b", 0.5, 0.5, 0], ["Fe", "8l", 0.1279, 0.371, 0.1327], ["Fe", "8l", 0.1275, 0.3735, 0.8701], ["Fe", "8l", 0.3756, 0.3758, 0.6243], ["S", "1d", 0, 0, 0.5], ["S", "2f", 0.5, 0.5, 0.2294], ["S", "2g", 0, 0.5, 0.2655], ["S", "2g", 0, 0.5, 0.735], ["S", "4j", 0.2447, 0, 0.9993], ["S", "4k", 0.2322, 0.5, 0.5001], ["S", "4k", 0.2558, 0.5, 0.0017], ["S", "8l", 0.2283, 0.229, 0.7288]], "relaxed_in": "r²SCAN", "starting_structure": "a measured one from the Crystallography Open Database"}, "values": {"mean_charges_e": {"Ba": 1.5, "Fe": 0.86, "S": -1.13}, "charges_of_unlike_sites_e": {"Fe1": 1.1, "Fe2": 0.87, "Fe3": 0.86, "Fe4": 0.82, "S1": -1.44, "S2": -1.06, "S3": -1.11, "S4": -1.1, "S5": -1.1, "S6": -1.13, "S7": -1.02, "S8": -1.19}, "mean_basin_volumes_Å3": {"Ba": 25.9, "Fe": 12.1, "S": 24.5}}, "ground_state": {"method": "r²SCAN", "program": "our DFT code", "energy_above_hull_meV_per_atom": 34, "magnetic_order": "ferrimagnetic"}, "notes_on_the_results": {"notes": ["The remaining notes are on the crystal's structure and ground state.", "Its volume ends 5% larger than in the measured structure from which it began, which is beyond the usual error.", "The crystal's structure is within 0.1 Å of space group P4/mmm.", "The crystal's relaxation began in space group Pm-3m with 58 atoms in the primitive cell, and didn't keep that symmetry."]}, "run_times": {"this_property": ["Our DFT code, r²SCAN single point with Bader charges (58 atoms, 36 k-points, spin-polarised): 7.2 min on 16 vCPUs (Intel Xeon)."]}}